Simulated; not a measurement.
{"formula": "RbPSe6", "space_group": "Pca2_1", "property": "an insulator's quasiparticle gap, with spin–orbit coupling", "method": {"name": "G₀W₀ with spin–orbit coupling, starting from the crystal as relaxed in r²SCAN+rVV10", "program": "dft", "run_in": "G₀W₀ with spin–orbit coupling", "as_run": ["G₀W₀ from r²SCAN, by the DFT code, on the structure that r²SCAN+rVV10 relaxed in the DFT code, with the screening's full dependence on frequency and without phonons. Each band edge is then moved as spin–orbit coupling moves it in r²SCAN."], "by_quantity": ["band gap, least direct gap: G₀W₀ from r²SCAN, plus r²SCAN's shift by spin–orbit coupling"], "in_general": "One step of many-body perturbation theory corrects the band edges, usually r²SCAN's. With elements beyond Ni, each then moves as spin–orbit coupling moves it in r²SCAN. Excitons and phonons are left out. On 23 heavy-atom crystals it missed measured gaps by 0.2 eV on average and 0.9 at worst, mostly too wide. Beyond those, CsF's was 0.8 too narrow. Copper's filled d levels make gaps about 1 eV too narrow, probably partly because our basis is incomplete. The DFT code calculates the quasiparticle levels, and r²SCAN's with and without the coupling. Our own scripts extrapolate the first in plane waves and k-points, interpolate them onto the crystal's denser bands, and add the coupling's effect.", "caveats": ["No parameter was fitted to measurement, but r²SCAN is G₀W₀'s usual start here because it came nearest to measured gaps in tests, which may have included this crystal."]}, "notes": ["G₀W₀ from r²SCAN, by the DFT code, on the structure that r²SCAN+rVV10 relaxed in the DFT code, with the screening's full dependence on frequency and without phonons. Each band edge is then moved as spin–orbit coupling moves it in r²SCAN."], "caution": "Some of these results are doubtful; see the notes after them.", "structure": {"cell": {"a": 11.792, "b": 6.852, "c": 11.414}, "sites": [["Rb", "4a", 0.1317, 0.185, 0], ["P", "4a", 0.1659, 0.7714, 0.3091], ["Se", "4a", 0.0833, 0.6735, 0.1348], ["Se", "4a", 0.1051, 0.2559, 0.6889], ["Se", "4a", 0.1246, 0.0749, 0.3384], ["Se", "4a", 0.1297, 0.9327, 0.6098], ["Se", "4a", 0.1354, 0.5629, 0.4477], ["Se", "4a", 0.1456, 0.7352, 0.7798]], "relaxed_in": "r²SCAN+rVV10", "starting_structure": "a measured one from the Crystallography Open Database"}, "values": {"band_gap_by_G₀W₀_plus_r²SCAN's_shift_by_spin–orbit_coupling_in_eV": 2.92, "least_direct_gap_by_G₀W₀_plus_r²SCAN's_shift_by_spin–orbit_coupling_in_eV": 2.93, "excess_of_the_least_direct_gap_over_the_band_gap_by_G₀W₀_plus_r²SCAN's_shift_by_spin–orbit_coupling_in_eV": 0}, "notes_on_the_results": {"notes": ["Band gap in G₀W₀, with spin–orbit coupling: 2.92 eV, direct, at a point near k = (0.49, 0.03, 0.11). Other k-points, in another valley or along a flat band, lie so near an edge in energy that whether the gap is direct is too close to tell. Taken at face value, the valence band is about as high at Γ as at a point near k = (0.49, 0.03, 0.11). Here k is in the reciprocal axes of the conventional cell. Without the coupling the band gap is 2.95 eV. The steps and the error that follow are of that gap.", "In r²SCAN without rVV10, G₀W₀'s two edge states lie 2.14 eV apart. With bare exact exchange in place of r²SCAN's exchange and correlation they would lie 8.1 eV apart, so screening takes back 5.2 eV. The quasiparticles' weights Z are 0.74 at the top and 0.76 at the bottom.", "Convergence: 8 k-points, with the screening and the empty bands cut off at 100 eV, give an unconverged 2.97 eV. Extrapolating the mesh, from 4 and 8 points, changes that by −0.03 eV. Extrapolating the basis, by runs with harder PAW files and cutoffs of up to 260 eV on a coarser mesh, and by a remainder that is fitted to higher cutoffs in small cells, changes it by +0.01 eV. An edge lies between the mesh's points, where the correction is interpolated. The numerical error is about ±0.06 eV, mostly from the basis."], "on_the_method": {"caveats": ["An edge lies between the mesh's points, where the correction is interpolated. The numerical error is about ±0.06 eV, mostly from the basis."], "uncertainty_of_the_calculation": {"band gap": "0.06 eV"}}}, "run_times": {"this_calculation": ["G₀W₀@r²SCAN quasiparticle energies with their ground state, 3 runs (32 atoms): from 66 s (2 k-points, 2,473 bands, 105 eV screening cutoff) to 2.8 min (4 k-points, 2,314 bands, 100 eV screening cutoff) on 16 vCPUs, summing to 5.3 min.", "G₀W₀@r²SCAN quasiparticle energies with their ground state, 3 runs (32 atoms): from 2.0 min (2 k-points, 4,658 bands, 165 eV screening cutoff) to 12 min (2 k-points, 8,999 bands, 260 eV screening cutoff) on 60 vCPUs (AMD EPYC), summing to 17 min.", "r²SCAN+rVV10 single point with band energies, 2 runs (32 atoms, 12 k-points): 13 s (bands at 4 k-points) and 51 s (bands at 2 k-points) on 16 vCPUs.", "r²SCAN single point (32 atoms, 12 k-points): 24 s on 4 vCPUs (AMD EPYC).", "r²SCAN single point (32 atoms, 54 k-points): 36 s on 16 vCPUs (Intel Xeon).", "r²SCAN single point with band energies, 6 runs (32 atoms, 12 k-points): from 19 s (bands at 13 k-points) to 1.7 min (bands at 46 k-points) on 16 vCPUs, summing to 4.0 min.", "r²SCAN single point with band energies (32 atoms, 12 k-points, bands at 4 k-points): 28 s on 4 vCPUs (AMD EPYC).", "r²SCAN+SOC single point with band energies (32 atoms, 12 k-points, with a search for the band edges over many further k-points): 97 s on 16 vCPUs (AMD EPYC).", "Together these used 20 vCPU-hours."]}}